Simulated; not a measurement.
{"formula": "MnSb2S4", "space_group": "C2/m", "property": "magnetic ground state among collinear orders", "method": {"name": "r²SCAN+rVV10", "program": "dft", "known_error": "On insulators without a U in our tests, it told rightly whether a magnet has a net moment or is an antiferromagnet in 124 of 135, missed measured ordered moments by 0.4 μB on average, and gave an order to 9 of 22 that really have none. Its competing phases and elements may have used any of our builds. Put on one zero, their energies agreed within 0.13 meV per atom in nine of ten, but about one magnetic run in fifty ended in another state."}, "notes": ["The moments are spins alone, and a site's is that within a sphere whose radius is about 0.4 of its atom's shortest bond.", "The values with spin–orbit coupling rest on a further run, with no atom moved and the spins started along c. All the others leave it out.", "A crystal with this formula and space group has been made, but this one began from another, predicted structure, and needn't have the same arrangement of atoms.", "Without a U, the gap in r²SCAN+rVV10 of a compound with moments on an open d shell can be several times too narrow."], "caution": "Some of these results are doubtful; see the notes after them.", "values": {"magnetic_order": "antiferromagnetic", "kind_of_order_is_decided_in_this_method": true, "net_moment_μB_per_formula_unit": 0.0, "site_moments_μB": {"Mn": [4.29, -4.29]}, "with_spin_orbit": {"sizes_of_spin_moments_μB": {"Mn": 4.29}}, "without_it_on_the_same_k_points": {"sizes_of_spin_moments_μB": {"Mn": 4.29}}, "list_of_orders": [{"order": "the ground state's order (spins opposed in all of the Mn–Mn pairs at 3.79 Å, half at 6.50 Å and none at 7.93 Å)", "energy_meV_per_magnetic_atom": -14.0}, {"order": "spins opposed in all of the Mn–Mn pairs at 3.79 Å, half at 6.50 Å and all at 7.93 Å", "energy_meV_per_magnetic_atom": -12.3}, {"order": "spins opposed in none of the Mn–Mn pairs at 3.79 Å, all at 6.50 Å and none at 7.93 Å", "energy_meV_per_magnetic_atom": -11.6}, {"order": "spins opposed in none of the Mn–Mn pairs at 3.79 Å, all at 6.50 Å and all at 7.93 Å", "energy_meV_per_magnetic_atom": -11.0}, {"order": "parallel spins", "energy_meV_per_magnetic_atom": 0}]}, "structure": {"cell": {"a": 12.422, "b": 3.788, "c": 7.92, "beta": 108.21}, "sites": [["Mn", "2a", 0, 0, 0], ["Sb", "4i", 0.2446, 0, 0.7578], ["S", "4i", 0.136, 0, 0.3152], ["S", "4i", 0.3776, 0, 0.0659]], "relaxed_in": "r²SCAN+rVV10", "starting_structure": "a guess, made by putting other elements into another crystal's structure, and relaxing or resizing it with learned potentials"}, "ground_state": {"method": "r²SCAN+rVV10", "program": "dft", "energy_above_hull_meV_per_atom": 13}, "notes_on_the_results": {"notes": ["By their coarse meshes of k-points, the list's energies can be several meV off.", "Another structure of this formula, a measured one (COD 9011491) in space group Pnma, lies 11 meV per atom below the crystal.", "Spins are opposed in all of the Mn–Mn pairs at 3.79 Å. The spins form alternating (110) layers, 3.6 Å apart.", "This is the lowest state found from six collinear starts. The list's distances and energies, per Mn, are from rougher runs with fewer k-points, on the structure relaxed from parallel spins. With the two compared states relaxed and with the full k-points, this state lies 13.8 meV per Mn below parallel spins. The list leaves out further states, from −6.4 up.", "By our own fit to the orders' energies, the couplings compete. So a non-collinear order, which this search leaves out, may be lower."]}}